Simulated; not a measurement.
{"formula": "Pd12Sn3Sb", "space_group": "P4/mmm", "property": "electric field gradients and quadrupole couplings", "method": {"name": "r²SCAN", "program": "our DFT code", "known_error": "In our tests on 74 crystals, 83 quadrupole couplings of various elements lay typically 10% from the measured ones, and within 25% four times in five, though small ones can be far off."}, "notes": ["The gradients are for atoms at rest. Vzz is the tensor's principal value of largest size. A coupling is the size of eQVzz/h, for the isotope's tabulated quadrupole moment Q (Stone, IAEA, INDC(NDS)-0833, 2021). A site's number counts its element's sites in the structure's order.", "Spin–orbit coupling is left out, which can move the gradients at and beside Sn and Sb. In our tests it moved some heavy elements' by next to nothing, and Bi's in Bi₂Se₃ by over half."], "caution": "Some of these results are doubtful; see the notes after them.", "values": {"sites": {"Pd1": {"Vzz_1e21_V_per_m2": -7.82, "asymmetry": 0.0, "isotope": "105Pd", "quadrupole_coupling_size_MHz": 125, "highest_NQR_line_MHz": 37.4}, "Pd2": {"Vzz_1e21_V_per_m2": -8.96, "asymmetry": 0.0, "isotope": "105Pd", "quadrupole_coupling_size_MHz": 143, "highest_NQR_line_MHz": 42.9}, "Pd3": {"Vzz_1e21_V_per_m2": -7.86, "asymmetry": 0.0, "isotope": "105Pd", "quadrupole_coupling_size_MHz": 125, "highest_NQR_line_MHz": 37.6}, "Pd4": {"Vzz_1e21_V_per_m2": -8.15, "asymmetry": 0.03, "isotope": "105Pd", "quadrupole_coupling_size_MHz": 130, "highest_NQR_line_MHz": 39.0}, "Pd5": {"Vzz_1e21_V_per_m2": -8.22, "asymmetry": 0.03, "isotope": "105Pd", "quadrupole_coupling_size_MHz": 131, "highest_NQR_line_MHz": 39.4}, "Sn1": {"Vzz_1e21_V_per_m2": 0.05, "asymmetry": 0.0}, "Sn2": {"Vzz_1e21_V_per_m2": null}, "Sb": {"Vzz_1e21_V_per_m2": 1.8, "asymmetry": 0.0, "Vzz_axis": "along c", "isotope": "121Sb", "quadrupole_coupling_size_MHz": 23.6, "highest_NQR_line_MHz": 7.08}}}, "structure": {"cell": {"a": 4.008, "c": 15.999}, "sites": [["Pd", "1a", 0, 0, 0], ["Pd", "1b", 0, 0, 0.5], ["Pd", "2g", 0, 0, 0.2507], ["Pd", "4i", 0, 0.5, 0.125], ["Pd", "4i", 0, 0.5, 0.3749], ["Sn", "1c", 0.5, 0.5, 0], ["Sn", "2h", 0.5, 0.5, 0.2481], ["Sb", "1d", 0.5, 0.5, 0.5]], "relaxed_in": "r²SCAN", "starting_structure": "a calculated one from the Alexandria database"}, "ground_state": {"method": "r²SCAN", "program": "our DFT code", "energy_above_hull_meV_per_atom": 11, "magnetic_order": "none"}, "notes_on_the_results": {"notes": ["In 10²¹ V/m², Vzz comes out as −0.14 (asymmetry 0.00) at Sn2. That isn't given as a value, since it changes much with the k-points.", "At Sb, a coarser mesh of k-points changes the gradient by 16%.", "By Löwdin's projections, Sb's p orbital along the axis of Vzz holds 1.02 electrons, and the two across it 1.04 each on average. These counts move charge from anions to cations, so they compare only between sites with like neighbours, and to about 0.03 electron. In our tests an imbalance of under 0.2 electron followed the gradient poorly.", "The gradient at Pd1, Pd2, Pd3, Pd4 and Pd5 is what is left of large parts that cancel. In our repeats of gradients over 0.3 × 10²¹ V/m² that passed our other checks, our DFT code's and VASP's sizes differed by over a quarter at 3 of 36 sites of Pd and 12 of 55 of Pt.", "At Pd1, Pd2, Pd3, Pd4, Pd5 and Sn1, a coarser mesh of k-points may change the gradient by up to a quarter, or by 0.04 × 10²¹ V/m² where it is small."]}, "run_times": {"this_property": ["Our DFT code, r²SCAN single point with electric field gradients (16 atoms, 726 k-points): 24 s on 16 vCPUs (Intel Xeon).", "Our DFT code, r²SCAN single point with electric field gradients (16 atoms, 324 k-points): 60 s on 4 vCPUs (Intel Xeon).", "Our DFT code, r²SCAN single point (16 atoms, 864 k-points): 23 s on 16 vCPUs (AMD EPYC).", "Together these used 17 vCPU-minutes."]}}